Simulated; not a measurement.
{"formula": "BiZn2SbO6", "space_group": "R3", "property": "band gap under pressure", "method": {"name": "r²SCAN, from cells of slightly less and more volume with the shape and atoms relaxed, at 0 K", "program": "dft", "known_error": "In our tests of r²SCAN on nine mostly stiff crystals without moments, the gap's dE/d ln V was on average 1.0 eV from the measured one and its dE/dP 7 meV per GPa, though a soft crystal's error per GPa can be many times that."}, "notes": ["The slopes leave out spin–orbit coupling, which can change them.", "The remaining notes are on the crystal's structure and ground state.", "With spin–orbit coupling a gap in r²SCAN is usually too narrow, so it needn't be nearer the real one than the gap without."], "caution": "Some of these results are doubtful; see the notes after them.", "values": {"gap_slope_with_pressure_meV_per_GPa": -5.3, "gap_slope_with_log_volume_eV": 0.51, "least_direct_gap_slope_with_log_volume_eV": null, "hydrostatic_bulk_modulus_GPa": 96.7}, "structure": {"cell": {"a": 5.329, "c": 16.085}, "sites": [["Bi", "3a", 0, 0, 0], ["Zn", "3a", 0, 0, 0.2034], ["Zn", "3a", 0, 0, 0.79], ["Sb", "3a", 0, 0, 0.5177], ["O", "9b", 0.0012, 0.6907, 0.5876], ["O", "9b", 0.0294, 0.3424, 0.1171]], "relaxed_in": "r²SCAN", "starting_structure": "a calculated one from the Alexandria database"}, "ground_state": {"method": "r²SCAN", "program": "dft", "energy_above_hull_meV_per_atom": 60, "band_gap_eV": 2.79, "band_gap_with_spin_orbit_eV": 2.6, "magnetic_order": "none"}, "notes_on_the_results": {"notes": ["With 2% less and more volume (steps of 0.02 in ln V), and the shape and atoms relaxed, the pressure changes by +2.14 and −1.72 GPa, which is a bulk modulus of 96.7 GPa. Each 1% of volume changes a by 0.10% and c by 0.81%.", "The r²SCAN gap changes by −7 meV when squeezed and by +13 meV when stretched, so dE/d ln V is 0.51 eV and dE/dP is −5.3 meV per GPa. The two sides differ, so that slope is rough.", "The least direct gap changes by +21 meV when squeezed and by +1 meV when stretched. Those make no single slope. The squeezed side alone gives a dE/d ln V of −1.04 eV and the stretched side 0.07, and neither counts as a result.", "A slope of under 1 eV in the volume is within the method's error, so even its sign is unsure.", "The remaining notes are on the crystal's structure and ground state.", "Without spin–orbit coupling, a wide gap in r²SCAN of an oxide of Bi is typically within about 10% of the measured edge of absorption."]}, "run_times": {"this_property": ["r²SCAN relaxation in a fixed cell, 5 runs (10 atoms, 320 k-points): from 13 s (5 steps) to 17 s (7 steps) on 16 vCPUs (AMD EPYC), summing to 73 s.", "r²SCAN single point with band energies, 3 runs (10 atoms, 81 k-points, bands at 51 k-points): 13 to 15 s each on 4 vCPUs (AMD EPYC), summing to 42 s.", "Together these used 22 vCPU-minutes."]}}